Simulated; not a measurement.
{"formula": "K2AgGaF6", "space_group": "Fm-3m", "property": "effective masses", "method": {"name": "r²SCAN without spin–orbit coupling or phonons, as the bare bands' conductivity masses, averaged over each edge's carriers at 300 K", "program": "The DFT code and BoltzTraP2 26.3.1", "known_error": "In our tests against HSE06 with spin–orbit coupling, r²SCAN's mean masses were 8% off for the electrons of 12 semiconductors and 13% off for the holes of nine, which were mostly too light."}, "notes": ["The distance to the next band is the least at one k-point, among the states within 0.1 eV of the edge.", "The remaining notes are on the crystal's structure and ground state.", "r²SCAN puts Cu's and Ag's filled d levels too high, so such a compound's gap is typically 1 to 2 eV too narrow, and can close."], "structure": {"cell": {"a": 8.508}, "sites": [["K", "8c", 0.25, 0.25, 0.25], ["Ag", "4a", 0, 0, 0], ["Ga", "4b", 0.5, 0.5, 0.5], ["F", "24e", 0.278, 0, 0]], "relaxed_in": "r²SCAN", "starting_structure": "a calculated one from the Materials Project"}, "values": {"electron_mass_mₑ": 0.5, "electron_density_of_states_mass_mₑ": 0.5, "effective_density_of_conduction_states_at_300_K_per_cm3": 8.8e+18, "conduction_bottom_at": "Γ", "distance_to_the_next_conduction_band_eV": 4.46, "hole_mass_mₑ": 2.9, "hole_density_of_states_mass_mₑ": 13, "effective_density_of_valence_states_at_300_K_per_cm3": 1.2e+21, "valence_top_at": "X", "distance_to_the_next_valence_band_eV": 0.0}, "ground_state": {"method": "r²SCAN", "program": "dft", "energy_above_hull_meV_per_atom": 12, "magnetic_order": "none"}, "notes_on_the_results": {"notes": ["The valence band comes within 0.02 eV of its top at Γ too."]}, "run_times": {"this_property": ["r²SCAN single point with band energies, 4 runs (10 atoms, 4×4×4 k-mesh): from 4 s (bands at 20 k-points) to 13 s (bands at 114 k-points) on 4 vCPUs (AMD EPYC), summing to 31 s.", "r²SCAN single point with band energies, 2 runs (10 atoms, 4×4×4 k-mesh, bands at 320 k-points): 7 to 11 s each on 16 vCPUs (AMD EPYC).", "BoltzTraP2, band interpolation and Boltzmann transport (10 atoms, 3 bands, 209 irreducible k-points): 4 s on 4 vCPUs (Intel Xeon).", "Together these used 7.1 vCPU-minutes."]}}